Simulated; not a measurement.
{"material": "ZnTe/InAs₀.₆₈₇₅P₀.₃₁₂₅ on GaSb(110)", "family": "junctions between semiconductors of different families", "design": {"substrate": "GaSb", "face": "110", "first": "ZnTe", "second": "InAs0.6875P0.3125"}, "junction": "ZnTe/InAs₀.₆₈₇₅P₀.₃₁₂₅ on GaSb(110)", "substrate": "GaSb", "face": "110", "method": "VASP. Each layer is strained to the substrate's lattice and relaxed in r²SCAN+rVV10. Its band edges are HSE06's, plus the shift that spin–orbit coupling gives the valence edge in r²SCAN. A superlattice of the two, relaxed in r²SCAN, lines them up. An alloy's conduction edge is the centre of its lowest unfolded valley. Its valence edge comes from the centre of its cell's three top levels, split again by the standard three-band formula, with its parents' calculated splitting under this strain and the cell's own strength of spin–orbit coupling.", "check_against_measurements": {"summary": "Against 14 measured junctions between families, the barrier for holes missed by 0.38 eV on average and by up to 0.75. Ten have germanium or its tin alloy as one side, six of them from one laboratory, and all ten steps came out too large in size. Only two join a III–V to a II–VI, and both came out about 0.2 eV too small. The other two, with silicon and copper chloride, came out 0.6 eV too small, and silicon-rich layers were left out of these rules after that was seen. Ten were measured on (001), where the offset depends on the interface's make-up, and all were calculated on (110). Barriers for electrons missed by 0.34 on average, their changes were no better than predicting none, and the gaps weren't scored.", "properties": {"barrier for holes": {"bar": "missed, with values 0.38 eV off on average against a bar of 0.34, though its error in a change is 0.17 where predicting no change has 0.49", "least_change_taken_as_resolved": "0.65 eV"}}, "failed": {"barrier for electrons": "an error in a change of 0.34 eV, against a bar of 0.17 and 0.33 for predicting no change"}}, "limits": "The atoms are at rest and the interfaces abrupt. Each layer is taken as coherent and uniform, whether or not it could be grown so. This method's gaps are mostly too small, by up to about 0.3 eV in cubic III–V compounds, 0.5 in cubic II–VI ones and 0.9 in ZnO, so it can close a narrow gap that is really open. Real interfaces between families mix and dope each other, which is left out. Against the centre of the top levels in cells of 256 atoms, in r²SCAN without spin–orbit coupling, an alloy's valence edge was mostly within 0.04 eV, but up to 0.12 too low in alloys of very unlike anions, whose highest, partly localised level lay up to 0.18 above it. The small cell also mixes the valleys, so the conduction edge can lie 0.3 eV above the cell's lowest level, and is then uncertain by about 0.1.", "definition": "A barrier is the step in energy that a carrier meets in passing from the first layer into the second, as the mean of the superlattice's two interfaces. For electrons it is the second layer's conduction edge less the first's, and for holes the first layer's valence edge less the second's.", "barriers_eV": {"HSE06": {"electrons": -1.496, "holes": -0.251}, "HSE06 with spin–orbit coupling": {"electrons": -1.496, "holes": -0.036}}, "alignment_as_calculated": "of type I, with both carriers in the second layer, though its smaller barrier is near enough to zero for the method's error to change the type", "first_layer": {"material": "ZnTe", "cell": "four atoms", "unstrained_a_by_Vegards_law_A": 6.087, "mean_strain_in_plane_percent": 0.36, "strain_along_growth_axis_percent": -0.27, "mean_tensile_stress_in_plane_GPa": 0.4, "mean_bond_lengths_A": {"Zn–Te": 2.64}, "band_gap_eV": {"HSE06": 2.219, "HSE06 with spin–orbit coupling": 1.953}, "HSE06_valleys_above_conduction_edge_eV": {"Γ": [0.0], "L": [0.4, 0.4, 0.45, 0.45], "Δ": [0.72, 0.72, 0.74], "X": [0.8, 0.8, 0.8]}, "r2SCAN_splitting_of_top_two_valence_bands_eV": 0.023, "structure_before_relaxing": {"cell_A": [[4.32, 0.0, 0.0], [0.0, 6.109, 0.0], [0.0, 0.0, 4.295]], "symbols": ["Zn", "Te", "Zn", "Te"], "positions_A": [[0.0, 0.0, 1.074], [0.0, 1.527, 3.221], [2.16, 3.054, 3.221], [2.16, 4.582, 1.074]]}, "structure_after_relaxing": {"cell_A": [[4.32, 0.0, 0.0], [0.0, 6.109, 0.0], [0.0, 0.0, 4.293]], "symbols": ["Zn", "Te", "Zn", "Te"], "positions_A": [[0.0, -0.002, 1.073], [-0.0, 1.529, 3.219], [2.16, 3.053, 3.219], [2.16, 4.583, 1.073]]}}, "second_layer": {"material": "InAs0.6875P0.3125", "cell": "one special quasirandom structure of 32 atoms", "unstrained_a_by_Vegards_law_A": 6.023, "mean_strain_in_plane_percent": 1.43, "strain_along_growth_axis_percent": -0.97, "mean_tensile_stress_in_plane_GPa": 1.7, "mean_bond_lengths_A": {"In–As": 2.644, "In–P": 2.583}, "band_gap_eV": {"HSE06": 0.473, "HSE06 with spin–orbit coupling": 0.421}, "HSE06_valleys_above_conduction_edge_eV": {"Γ": [0.0], "L": [1.03, 1.03, 1.23, 1.23], "X": [1.62, 1.62, 1.62], "Δ": [1.68, 1.68, 1.69]}, "splitting_of_top_two_valence_bands_from_its_parents_under_this_strain_eV": 0.116, "small_cells_own_highest_level_above_the_valence_edge_eV": 0.007, "structure_before_relaxing": {"cell_A": [[8.639, 0.0, 0.0], [0.0, 12.218, 0.0], [0.0, 0.0, 8.446]], "symbols": ["In", "As", "In", "As", "In", "P", "In", "As", "In", "As", "In", "As", "In", "As", "In", "P", "In", "As", "In", "As", "In", "As", "In", "As", "In", "As", "In", "P", "In", "P", "In", "P"], "positions_A": [[0.0, 0.0, 1.056], [0.0, 1.527, 3.167], [2.16, 3.054, 3.167], [2.16, 4.582, 1.056], [0.0, 0.0, 5.279], [0.0, 1.527, 7.39], [2.16, 3.054, 7.39], [2.16, 4.582, 5.279], [0.0, 6.109, 1.056], [0.0, 7.636, 3.167], [2.16, 9.164, 3.167], [2.16, 10.691, 1.056], [0.0, 6.109, 5.279], [0.0, 7.636, 7.39], [2.16, 9.164, 7.39], [2.16, 10.691, 5.279], [4.32, 0.0, 1.056], [4.32, 1.527, 3.167], [6.48, 3.054, 3.167], [6.48, 4.582, 1.056], [4.32, 0.0, 5.279], [4.32, 1.527, 7.39], [6.48, 3.054, 7.39], [6.48, 4.582, 5.279], [4.32, 6.109, 1.056], [4.32, 7.636, 3.167], [6.48, 9.164, 3.167], [6.48, 10.691, 1.056], [4.32, 6.109, 5.279], [4.32, 7.636, 7.39], [6.48, 9.164, 7.39], [6.48, 10.691, 5.279]]}, "structure_after_relaxing": {"cell_A": [[8.639, 0.0, 0.0], [0.0, 12.218, 0.0], [0.0, 0.0, 8.435]], "symbols": ["In", "As", "In", "As", "In", "P", "In", "As", "In", "As", "In", "As", "In", "As", "In", "P", "In", "As", "In", "As", "In", "As", "In", "As", "In", "As", "In", "P", "In", "P", "In", "P"], "positions_A": [[-0.045, -0.023, 1.008], [-0.007, 1.5, 3.172], [2.165, 3.031, 3.162], [2.163, 4.593, 1.036], [-0.002, -0.061, 5.318], [-0.008, 1.495, 7.371], [2.112, 2.981, 7.38], [2.163, 4.593, 5.288], [0.001, 6.119, 1.052], [-0.009, 7.686, 3.169], [2.156, 9.201, 3.207], [2.158, 10.705, 1.041], [-0.006, 6.11, 5.275], [-0.007, 7.69, 7.375], [2.204, 9.154, 7.342], [2.158, 10.703, 5.29], [4.365, -0.049, 1.052], [4.326, 1.502, 3.174], [6.474, 3.041, 3.169], [6.477, 4.593, 1.037], [4.321, -0.087, 5.277], [4.325, 1.508, 7.372], [6.525, 2.99, 7.373], [6.477, 4.594, 5.289], [4.32, 6.149, 1.003], [4.329, 7.682, 3.168], [6.484, 9.237, 3.165], [6.481, 10.698, 1.038], [4.327, 6.139, 5.32], [4.329, 7.686, 7.373], [6.438, 9.19, 7.377], [6.48, 10.702, 5.287]]}}, "superlattice_before_relaxing": {"cell_A": [[8.639, 0.0, 0.0], [0.0, 12.218, 0.0], [0.0, 0.0, 34.04]], "symbols": ["Zn", "Te", "Zn", "Te", "Zn", "Te", "Zn", "Te", "Zn", "Te", "Zn", "Te", "Zn", "Te", "Zn", "Te", "Zn", "Te", "Zn", "Te", "Zn", "Te", "Zn", "Te", "Zn", "Te", "Zn", "Te", "Zn", "Te", "Zn", "Te", "Zn", "Te", "Zn", "Te", "Zn", "Te", "Zn", "Te", "Zn", "Te", "Zn", "Te", "Zn", "Te", "Zn", "Te", "Zn", "Te", "Zn", "Te", "Zn", "Te", "Zn", "Te", "Zn", "Te", "Zn", "Te", "Zn", "Te", "Zn", "Te", "In", "As", "In", "As", "In", "P", "In", "As", "In", "As", "In", "As", "In", "As", "In", "P", "In", "As", "In", "As", "In", "As", "In", "As", "In", "As", "In", "P", "In", "P", "In", "P", "In", "As", "In", "As", "In", "P", "In", "As", "In", "As", "In", "As", "In", "As", "In", "P", "In", "As", "In", "As", "In", "As", "In", "As", "In", "As", "In", "P", "In", "P", "In", "P"], "positions_A": [[0.0, 12.216, 1.073], [0.0, 1.529, 3.219], [2.16, 3.053, 3.219], [2.16, 4.583, 1.073], [0.0, 12.216, 5.366], [0.0, 1.529, 7.512], [2.16, 3.053, 7.512], [2.16, 4.583, 5.366], [0.0, 12.216, 9.658], [0.0, 1.529, 11.804], [2.16, 3.053, 11.804], [2.16, 4.583, 9.658], [0.0, 12.216, 13.951], [0.0, 1.529, 16.097], [2.16, 3.053, 16.097], [2.16, 4.583, 13.951], [0.0, 6.107, 1.073], [0.0, 7.638, 3.219], [2.16, 9.162, 3.219], [2.16, 10.692, 1.073], [0.0, 6.107, 5.366], [0.0, 7.638, 7.512], [2.16, 9.162, 7.512], [2.16, 10.692, 5.366], [0.0, 6.107, 9.658], [0.0, 7.638, 11.804], [2.16, 9.162, 11.804], [2.16, 10.692, 9.658], [0.0, 6.107, 13.951], [0.0, 7.638, 16.097], [2.16, 9.162, 16.097], [2.16, 10.692, 13.951], [4.32, 12.216, 1.073], [4.32, 1.529, 3.219], [6.48, 3.053, 3.219], [6.48, 4.583, 1.073], [4.32, 12.216, 5.366], [4.32, 1.529, 7.512], [6.48, 3.053, 7.512], [6.48, 4.583, 5.366], [4.32, 12.216, 9.658], [4.32, 1.529, 11.804], [6.48, 3.053, 11.804], [6.48, 4.583, 9.658], [4.32, 12.216, 13.951], [4.32, 1.529, 16.097], [6.48, 3.053, 16.097], [6.48, 4.583, 13.951], [4.32, 6.107, 1.073], [4.32, 7.638, 3.219], [6.48, 9.162, 3.219], [6.48, 10.692, 1.073], [4.32, 6.107, 5.366], [4.32, 7.638, 7.512], [6.48, 9.162, 7.512], [6.48, 10.692, 5.366], [4.32, 6.107, 9.658], [4.32, 7.638, 11.804], [6.48, 9.162, 11.804], [6.48, 10.692, 9.658], [4.32, 6.107, 13.951], [4.32, 7.638, 16.097], [6.48, 9.162, 16.097], [6.48, 10.692, 13.951], [8.594, 12.195, 18.178], [8.633, 1.5, 20.342], [2.165, 3.031, 20.332], [2.163, 4.593, 18.207], [8.637, 12.157, 22.488], [8.631, 1.495, 24.541], [2.112, 2.981, 24.55], [2.163, 4.593, 22.458], [0.001, 6.119, 18.222], [8.631, 7.686, 20.339], [2.156, 9.201, 20.377], [2.158, 10.705, 18.211], [8.634, 6.11, 22.445], [8.632, 7.69, 24.545], [2.204, 9.154, 24.512], [2.158, 10.703, 22.46], [4.365, 12.169, 18.222], [4.326, 1.502, 20.344], [6.474, 3.041, 20.339], [6.477, 4.593, 18.207], [4.321, 12.131, 22.447], [4.325, 1.508, 24.542], [6.525, 2.99, 24.543], [6.477, 4.594, 22.459], [4.32, 6.149, 18.174], [4.329, 7.682, 20.338], [6.484, 9.237, 20.335], [6.481, 10.698, 18.208], [4.327, 6.139, 22.49], [4.329, 7.686, 24.543], [6.438, 9.19, 24.547], [6.48, 10.702, 22.457], [8.594, 12.195, 26.613], [8.633, 1.5, 28.777], [2.165, 3.031, 28.767], [2.163, 4.593, 26.642], [8.637, 12.157, 30.923], [8.631, 1.495, 32.976], [2.112, 2.981, 32.985], [2.163, 4.593, 30.893], [0.001, 6.119, 26.657], [8.631, 7.686, 28.774], [2.156, 9.201, 28.812], [2.158, 10.705, 26.646], [8.634, 6.11, 30.88], [8.632, 7.69, 32.98], [2.204, 9.154, 32.947], [2.158, 10.703, 30.895], [4.365, 12.169, 26.657], [4.326, 1.502, 28.779], [6.474, 3.041, 28.774], [6.477, 4.593, 26.642], [4.321, 12.131, 30.882], [4.325, 1.508, 32.977], [6.525, 2.99, 32.978], [6.477, 4.594, 30.894], [4.32, 6.149, 26.608], [4.329, 7.682, 28.773], [6.484, 9.237, 28.77], [6.481, 10.698, 26.643], [4.327, 6.139, 30.925], [4.329, 7.686, 32.978], [6.438, 9.19, 32.982], [6.48, 10.702, 30.892]]}, "superlattice_after_relaxing": {"cell_A": [[8.639, 0.0, 0.0], [0.0, 12.218, 0.0], [0.0, 0.0, 34.04]], "symbols": ["Zn", "Te", "Zn", "Te", "Zn", "Te", "Zn", "Te", "Zn", "Te", "Zn", "Te", "Zn", "Te", "Zn", "Te", "Zn", "Te", "Zn", "Te", "Zn", "Te", "Zn", "Te", "Zn", "Te", "Zn", "Te", "Zn", "Te", "Zn", "Te", "Zn", "Te", "Zn", "Te", "Zn", "Te", "Zn", "Te", "Zn", "Te", "Zn", "Te", "Zn", "Te", "Zn", "Te", "Zn", "Te", "Zn", "Te", "Zn", "Te", "Zn", "Te", "Zn", "Te", "Zn", "Te", "Zn", "Te", "Zn", "Te", "In", "As", "In", "As", "In", "P", "In", "As", "In", "As", "In", "As", "In", "As", "In", "P", "In", "As", "In", "As", "In", "As", "In", "As", "In", "As", "In", "P", "In", "P", "In", "P", "In", "As", "In", "As", "In", "P", "In", "As", "In", "As", "In", "As", "In", "As", "In", "P", "In", "As", "In", "As", "In", "As", "In", "As", "In", "As", "In", "P", "In", "P", "In", "P"], "positions_A": [[-0.0, 12.349, 0.924], [-0.0, 1.58, 3.166], [2.16, 3.106, 3.229], [2.17, 4.667, 1.093], [-0.001, 12.272, 5.325], [-0.0, 1.582, 7.486], [2.159, 3.105, 7.515], [2.159, 4.641, 5.369], [-0.001, 12.271, 9.638], [0.001, 1.588, 11.786], [2.16, 3.114, 11.812], [2.16, 4.643, 9.658], [-0.005, 12.256, 13.917], [-0.006, 1.601, 16.049], [2.16, 3.152, 16.156], [2.16, 4.644, 13.961], [-0.001, 6.209, 0.998], [-0.002, 7.677, 3.208], [2.158, 9.193, 3.232], [2.15, 10.766, 1.109], [-0.002, 6.16, 5.36], [-0.001, 7.699, 7.503], [2.16, 9.218, 7.512], [2.159, 10.748, 5.361], [-0.001, 6.162, 9.645], [-0.0, 7.699, 11.788], [2.16, 9.219, 11.808], [2.16, 10.751, 9.657], [-0.008, 6.158, 13.92], [-0.015, 7.731, 16.043], [2.16, 9.253, 16.161], [2.16, 10.742, 13.958], [4.316, 12.299, 1.03], [4.319, 1.583, 3.213], [6.478, 3.104, 3.231], [6.469, 4.666, 1.097], [4.319, 12.27, 5.356], [4.32, 1.584, 7.504], [6.48, 3.104, 7.513], [6.479, 4.64, 5.369], [4.32, 12.268, 9.646], [4.319, 1.589, 11.787], [6.48, 3.108, 11.799], [6.479, 4.643, 9.653], [4.324, 12.254, 13.91], [4.326, 1.603, 16.034], [6.479, 3.162, 16.15], [6.48, 4.635, 13.947], [4.321, 6.264, 0.896], [4.32, 7.676, 3.165], [6.48, 9.198, 3.223], [6.486, 10.766, 1.094], [4.32, 6.163, 5.331], [4.32, 7.697, 7.486], [6.479, 9.221, 7.516], [6.479, 10.748, 5.359], [4.32, 6.165, 9.636], [4.32, 7.698, 11.787], [6.48, 9.219, 11.829], [6.48, 10.748, 9.669], [4.328, 6.161, 13.926], [4.336, 7.728, 16.059], [6.48, 9.314, 16.265], [6.48, 10.733, 13.994], [8.602, 12.068, 18.311], [8.634, 1.454, 20.39], [2.162, 2.982, 20.3], [2.161, 4.514, 18.16], [8.638, 12.102, 22.523], [8.632, 1.444, 24.567], [2.113, 2.931, 24.544], [2.163, 4.533, 22.445], [0.001, 6.007, 18.314], [8.632, 7.648, 20.359], [2.158, 9.166, 20.357], [2.16, 10.619, 18.16], [8.635, 6.055, 22.458], [8.633, 7.631, 24.56], [2.204, 9.099, 24.511], [2.159, 10.648, 22.46], [4.359, 12.066, 18.286], [4.325, 1.454, 20.354], [6.477, 2.99, 20.306], [6.479, 4.515, 18.159], [4.321, 12.081, 22.462], [4.325, 1.455, 24.557], [6.525, 2.939, 24.539], [6.478, 4.534, 22.445], [4.32, 6.007, 18.341], [4.327, 7.646, 20.397], [6.481, 9.193, 20.331], [6.481, 10.631, 18.197], [4.326, 6.08, 22.529], [4.329, 7.63, 24.572], [6.439, 9.133, 24.546], [6.48, 10.648, 22.462], [8.596, 12.141, 26.637], [8.632, 1.44, 28.802], [2.165, 2.968, 28.757], [2.163, 4.537, 26.64], [8.639, 12.107, 30.961], [8.641, 1.428, 33.023], [2.12, 2.876, 32.901], [2.161, 4.543, 30.873], [0.001, 6.065, 26.678], [8.63, 7.628, 28.8], [2.157, 9.145, 28.804], [2.159, 10.651, 26.645], [8.637, 6.063, 30.924], [8.64, 7.596, 33.053], [2.198, 9.045, 32.865], [2.16, 10.656, 30.884], [4.365, 12.117, 26.675], [4.328, 1.441, 28.805], [6.476, 2.985, 28.773], [6.478, 4.537, 26.643], [4.32, 12.09, 30.933], [4.317, 1.423, 33.06], [6.518, 2.868, 32.911], [6.478, 4.543, 30.893], [4.321, 6.093, 26.637], [4.33, 7.625, 28.798], [6.484, 9.184, 28.751], [6.481, 10.646, 26.636], [4.322, 6.082, 30.956], [4.32, 7.604, 33.018], [6.442, 9.042, 32.846], [6.48, 10.657, 30.864]]}, "run_times": ["r²SCAN+rVV10 relaxation of a strained layer in VASP, 2 runs (4 to 32 atoms): 107 to 1,513 s each on 16 vCPUs (AMD EPYC).", "r²SCAN and HSE06 levels of a strained layer in VASP, 2 runs (4 to 32 atoms): 111 to 2,691 s each on 16 vCPUs (AMD EPYC).", "r²SCAN levels of a strained layer, without and with spin–orbit coupling, in VASP, 2 runs (4 to 32 atoms): 85 to 781 s each on 16 vCPUs (AMD EPYC, Intel Xeon).", "r²SCAN relaxation of the superlattice in VASP (128 atoms): 3,874 s on 60 vCPUs (AMD EPYC)."]}